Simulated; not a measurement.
{"formula": "RuPd2Pt9", "space_group": "P4/mmm", "property": "altermagnetism and spin splitting", "method": {"name": "r²SCAN", "program": "dft", "known_error": "Its classing of a given order agreed with a second analysis for all 137 antiferromagnets in our tests, so it is as sure as the calculated order and structure."}, "notes": ["In the calculated order, spins are opposed in half of the Ru–Ru pairs at 3.92 Å and in all at 5.55 Å. The real crystal's pattern can be another.", "The values leave out spin–orbit coupling.", "The remaining notes are on the crystal's structure and ground state.", "The magnetic orders were compared without spin–orbit coupling, which is strong on Ru, and can change which is lowest.", "r²SCAN can give a metal moments that are too large, or that the real one lacks, and can choose the wrong order."], "values": {"is_altermagnet": false, "largest_spin_moment_within_a_sphere_μB": 1.77}, "structure": {"cell": {"a": 3.923, "c": 11.784}, "sites": [["Ru", "1a", 0, 0, 0], ["Pd", "2g", 0, 0, 0.3313], ["Pt", "1c", 0.5, 0.5, 0], ["Pt", "2e", 0, 0.5, 0.5], ["Pt", "2h", 0.5, 0.5, 0.333], ["Pt", "4i", 0, 0.5, 0.1636]], "relaxed_in": "r²SCAN", "starting_structure": "a calculated one from the Alexandria database"}, "ground_state": {"method": "r²SCAN", "program": "dft", "energy_above_hull_meV_per_atom": 9, "magnetic_order": "antiferromagnetic"}, "notes_on_the_results": {"notes": ["It isn't an altermagnet, since a translation takes one spin's atoms to the other's, which makes the two spins' bands the same at every k-point. None of the orders that were searched is one."]}}